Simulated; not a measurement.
{"formula": "CuS", "space_group": "P6_3/mmc", "property": "the optical frequencies, with the atoms that move in each", "method": {"name": "lattice dynamics at Γ, starting from the crystal as relaxed in r²SCAN0", "program": "our DFT code", "run_in": "r²SCAN0", "as_run": ["Our DFT code calculated the vibrations at Γ from displacements in r²SCAN0, for the relaxed crystal. No second code here has checked a metal's vibrations in a hybrid."], "in_general": "The harmonic frequencies at the zone centre of the primitive cell are calculated in the ground state's own method and magnetic order, for a metal or an insulator. They leave out the longitudinal shift, anharmonicity and the rest of the zone, so they can't show that a crystal is stable. Against 15 or more crystals' measurements, r²SCAN's and HSE06's highest frequency was typically 2 or 3% off, more if soft. Our DFT code gives the force constants, or VASP the forces on displaced atoms, from which our own scripts take them. The scripts impose the crystal's symmetry and the acoustic sum rule, and find the modes."}, "caution": "Some of these results are doubtful; see the notes after them.", "structure": {"cell": {"a": 3.786, "c": 16.348}, "sites": [["Cu", "2c", "1/3", "2/3", 0.25], ["Cu", "4f", "1/3", "2/3", 0.6064], ["S", "2d", "1/3", "2/3", 0.75], ["S", "4e", 0, 0, 0.0628]], "relaxed_in": "r²SCAN0", "starting_structure": "a measured one from the Crystallography Open Database"}, "values": {"lowest_optical_vibration_at_Γ_in_cm⁻¹": -5, "highest_vibration_at_Γ_without_the_longitudinal_shift_in_cm⁻¹": 525}, "notes_on_the_results": {"notes": ["Our DFT code calculated the vibrations at Γ from displacements in r²SCAN0, for the relaxed crystal. No second code here has checked a metal's vibrations in a hybrid.", "Optical vibrations at Γ in cm⁻¹, each with the element that has the largest share of its kinetic energy: 5i (×2, 66% Cu), 25 (×2, 69% Cu), 30 (×2, 68% Cu), 52 (100% Cu), 56 (93% Cu), 68 (×2, 79% Cu), 70 (×2, 80% Cu), 108 (88% Cu), 112 (76% Cu), 141 (100% Cu), 194 (64% S), 208 (76% S), 235 (×2, 68% S), 236 (×2, 68% S), 265 (×2, 80% S), 273 (88% S), 276 (×2, 79% S), 280 (96% S), 335 (×2, 66% S), 346 (×2, 67% S), 521 (100% S), 525 (100% S).", "The lowest frequency is too near zero to tell whether the crystal would distort, since for such a vibration a real one under 45 cm⁻¹ can't be told from an imaginary one.", "By site, the lowest vibration's kinetic energy is 64% Cu1 and 33% S1.", "With an imaginary vibration, no element's frequency in step with its copies is given, nor the root mean square of all.", "The forces are far from proportional to the displacements, so these frequencies are rough."], "on_the_method": {"caveats": ["The lowest frequency is too near zero to tell whether the crystal would distort, since for such a vibration a real one under 45 cm⁻¹ can't be told from an imaginary one.", "The forces are far from proportional to the displacements, so these frequencies are rough."]}}, "run_times": {"this_calculation": ["Our DFT code, r²SCAN0 finite-difference Γ-point phonons with their ground state (12 atoms, 507 k-points): 4.2 h on 32 vCPUs (AMD EPYC).", "Our DFT code, r²SCAN single point with band energies (12 atoms, 363 k-points, bands at 114 k-points): 7 s on 16 vCPUs (AMD EPYC).", "Together these used 134 vCPU-hours."]}}